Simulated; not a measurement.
{"formula": "TiSn7O16", "space_group": "Immm", "property": "elastic stiffness", "method": {"name": "r²SCAN, from the stresses under strains of about 1% with the atoms relaxed, at 0 K", "program": "dft", "known_error": "In our tests of r²SCAN on semiconductors and insulators without moments, the bulk modulus was typically 6% from the measured one (167 crystals), and the shear modulus 4%, mostly too high (57)."}, "notes": ["The constants are the independent ones, in Voigt's notation, with x along a and y in the plane of a and b.", "The first three moduli are a polycrystal's, as Hill's means of Reuss's and Voigt's bounds, and they give the sound speeds and the Debye temperature. The hydrostatic bulk modulus is a single crystal's, in the limit of zero pressure. The minimum conductivity is Cahill's estimate of what vibrations alone would carry in the same solid fully disordered, at high temperature, and isn't the crystal's.", "An elastically stable crystal can still have unstable vibrations.", "The values leave out spin–orbit coupling.", "The remaining notes are on the crystal's structure and ground state.", "The gap in r²SCAN is typically 20 to 30% too narrow, by our tests."], "structure": {"cell": {"a": 6.7, "b": 6.708, "c": 12.692}, "sites": [["Ti", "2a", 0, 0, 0], ["Sn", "2c", 0.5, 0.5, 0], ["Sn", "4i", 0, 0, 0.2474], ["Sn", "4j", 0.5, 0, 0.1236], ["Sn", "4j", 0.5, 0, 0.3757], ["O", "4e", 0.2988, 0, 0], ["O", "4f", 0.1955, 0.5, 0], ["O", "8l", 0, 0.1904, 0.1189], ["O", "8l", 0, 0.1944, 0.374], ["O", "8m", 0.3058, 0, 0.2499]], "relaxed_in": "r²SCAN", "starting_structure": "an ordered model of a disordered alloy, made by putting other elements into a structure from the Materials Project or the Crystallography Open Database and relaxing it with the learned potential PET-OMat"}, "values": {"bulk_modulus_GPa": 210, "shear_modulus_GPa": 100, "young_modulus_GPa": 259, "poisson_ratio": 0.29, "elastically_stable": true, "elastic_constants_GPa": {"C11": 429, "C12": 11.1, "C13": 154, "C22": 423, "C23": 153, "C33": 440, "C44": 99.1, "C55": 105, "C66": 40.4}, "density_g_per_cm3": 6.61, "hydrostatic_bulk_modulus_GPa": 206, "bulk_modulus_bounds_GPa": [206, 214], "shear_modulus_bounds_GPa": [86.2, 114], "universal_anisotropy_index": 1.6, "bulk_over_shear_modulus": 2.1, "young_moduli_along_x_y_z_GPa": [371, 365, 333], "linear_compressibilities_along_x_y_z_per_TPa": [1.96, 1.99, 0.9], "longitudinal_sound_speed_km_per_s": 7.21, "transverse_sound_speed_km_per_s": 3.89, "mean_sound_speed_km_per_s": 4.34, "debye_temperature_K": 567, "minimum_lattice_thermal_conductivity_W_per_m_K": 1.6}, "ground_state": {"method": "r²SCAN", "program": "dft", "energy_above_hull_meV_per_atom": 15, "magnetic_order": "none"}, "run_times": {"this_property": ["r²SCAN relaxation in a fixed cell for the elastic constants, 7 runs (24 atoms, 72 k-points): from 8 s (2 steps) to 18 s (4 steps) on 16 vCPUs (AMD EPYC), summing to 1.7 min."]}}